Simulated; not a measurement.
{"film": "amorphous In–Ga–Zn oxide (In:Ga:Zn = 2:3:1)", "defect": "one added H", "method": "Plane-wave PAW DFT in VASP 6.6.1, with the potentials In_d, Ga_d_GW, Zn, O and H, at 450 eV, in a periodic amorphous cell of about 72 metal atoms, made self-consistent at the one k-point (¼, ¼, ¼). Each run begins with a rough one in PBEsol, which in a charged cell gives a BRMIX warning, as it starts from neutral atoms. Every run is a single point at a structure that r²SCAN relaxed in our DFT code, in a cell that a learned potential had quenched. A defect's structure is a minimum from a search about one site. It needn't be the lowest there, nor its charge the stable one. The cell has one defect for about 100 O, and a uniform background cancels any charge. Its O are matched to the perfect film's by the least movement, which also names any vacant site, and a distance from the defect is from the nearest of that site and its H. r²SCAN and LAK are meta-GGAs, and HSE06 is a screened hybrid. A shift is a core electron's binding energy, as XPS sees it, less its element's mean in the perfect cell. An initial-state shift has no hole, and is that of the depth of r²SCAN's 1s level, for the metals too. A shift with the hole comes from the cost in total energy of taking an electron from one atom's O 1s, In 3d, Ga 2p or Zn 2p shell and out of the cell, while the valence electrons relax, without spin, and the atoms and the other core electrons are held. That cost less the 1s level's depth is set against its mean over eight O, or two atoms of that metal, drawn at random from the perfect cell, and the difference is added to the initial-state shift. A defect's cell is aligned with the perfect one on the levels of the half of the atoms that lie furthest from the defect. The atoms described are any hydroxyl's O, the nearest metal to any H on metal and, where electrons are trapped, the nearby metal or pair of metals whose spheres gain most s electrons in r²SCAN. Beside an H, those must also match the metals that hold the electrons in our DFT code. If that leaves no O or no metal, the most changed one is added, which is that within 4 Å whose 1s level the defect moves most, up or down. In, Ga and Zn count as bonded to O within 2.65, 2.35 and 2.5 Å, and to H within 2.45, 2.2 and 2.25, and H to O within 1.3.", "film's_making": "The film is modelled by 8 cubic, periodic and stoichiometric cells of 174 atoms, with no surface and no hydrogen of their own. A learned potential cooled each from a melt, at 10 K/ps from 1,900 to 700 K, at no pressure. r²SCAN relaxed the cells to zero pressure, though a cube keeps a shear stress of about 1 GPa, and aged them: it put a vacancy (neutral, and +2) or a proton at each O, or a hydride beside each metal atom, relaxed, undid that and relaxed again, and kept any form that was over 0.04 eV lower with no O–O or metal–metal bond. A wider search can still find lower ones. A sputtered or ALD film isn't made so, and its structure may differ.", "known_errors": "An initial-state shift can have the wrong sign beside a defect: in our first 450 or so defects, r²SCAN's hole added 0.4 to 1.0 eV at a hydroxyl, and took 0.3 to 1.0 eV from a metal with trapped electrons, 0.2 ± 0.1 from a hydride's metal and 0.1 ± 0.2 from an O beside a vacancy. Beside a charged defect that was alone, with no free carriers, the shifts would be roughly 0.2 eV higher for each positive charge and lower for each negative one, which can be 100% of them, and that isn't added. The few drawn atoms leave the zero of the shifts with a hole unsure by about 0.04 eV, or 8% of a shift of 0.5 eV. In five defects' cells, a cutoff of 600 eV or four k-points moved r²SCAN's shifts by at most 0.01 eV, or 2% of their mean size. Between gases, such shifts were within about 5% of those of PySCF with all electrons, though each metal had only two or three gases. No larger cell was tried, and no second code has repeated a film.", "lab_check": "Against hydroxyls' measured O 1s shifts in eight crystalline hydroxides and oxyhydroxides, r²SCAN's were 14% (0.16 eV) off on average, mostly too small, which passes our bar of 25%. LAK's and HSE06's were 12% off. In amorphous InGaZnO₄, ZnGa₂O₄ and ZnAl₂O₄, seven separations of O 1s from a metal's line, less the same in that metal's own oxide, were 92% (0.23 eV) off in r²SCAN, which misses that bar, though the sources themselves scatter by 0.1 to 0.3 eV. The shifts of metal–metal bonds in GaSe and InSe had the right sign and were 33% too small, but are too few for a test. No shift at a vacancy or a hydride was checked.", "series": "XPS shifts: added H atoms in amorphous In–Ga–Zn oxide (In:Ga:Zn = 2:3:1)", "cell": {"name": "cell 8, site 117", "atoms_with_no_defect": "In24 Ga36 Zn12 O102", "side_Å": 12.92, "film's_density_g/cm³": 5.81}, "charge": "−1", "hydrogen_is": "H on metal", "atoms_within_4_Å_of_the_defect_or_described_below,_by_their_numbers_in_this_cell,_xyz_in_Å": "H 174: 0.00 0.00 0.00; In 11: -1.41 -1.14 -0.11; Ga 36: 0.89 0.75 1.44; O 79: 1.36 2.00 0.13; O 105: -0.60 0.00 -2.37; In 23: 0.72 1.57 -1.75; O 80: 0.24 -0.82 2.37; O 139: -0.78 1.50 1.94; Zn 69: 0.92 -1.39 -2.04; O 72: 0.08 -2.62 -0.57; O 124: -2.81 0.69 -0.29; O 117: 2.70 -1.22 0.55; O 162: 2.32 0.12 -1.98; In 22: -1.90 2.50 0.52; Ga 47: -1.52 -0.05 2.84; O 106: -2.52 -1.25 1.70; O 75: -1.08 2.79 -1.54; O 96: 2.26 1.05 2.60; Zn 68: -2.57 1.42 -2.19; O 111: -2.51 -2.51 -1.34; In 6: 2.06 -3.28 0.40; Ga 57: 3.56 -1.09 -1.19", "about_this_form": ["A wider search in r²SCAN has since found a lower form at this site and charge.", "This form came from a search for H on metal, which usually isn't the lowest at this charge: in r²SCAN a hydroxyl beside a metal–metal bond is often lower."], "atoms": [{"line": "O 1s of atom 117", "is": "the most changed O within 4 Å", "neighbours_(and_how_many_O_each_metal_has)": "Ga at 1.94 Å (5 O), In at 2.07 Å (6 O), In at 2.16 Å (6 O)", "from_the_defect_Å": 3.02, "in_the_perfect_film": "Ga at 1.95 Å (5 O), Ga at 2.12 Å (5 O), In at 2.13 Å (7 O), In at 2.30 Å (6 O)", "moved_from_there_Å": 0.32, "initial-state_shift_in_r²SCAN_eV": -0.51, "of_which_the_change_from_the_perfect_film_eV": -0.72, "shift_with_the_hole_eV": {"r²SCAN": -0.74, "LAK": -0.75, "HSE06": -0.76}}, {"line": "In 3d of atom 11", "is": "the nearest metal to an H on metal", "neighbours": "O at 2.12, 2.15, 2.15 and 2.30 Å; H at 1.82 Å; nearest metal Zn at 3.04 Å", "from_the_defect_Å": 1.82, "in_the_perfect_film": "O at 2.11, 2.14, 2.15, 2.17, 2.23 and 2.43 Å; nearest metal Zn at 3.02 Å", "moved_from_there_Å": 0.23, "initial-state_shift_in_r²SCAN_eV": 0.81, "of_which_the_change_from_the_perfect_film_eV": 0.32, "shift_with_the_hole_eV": {"r²SCAN": 0.59, "LAK": 0.66, "HSE06": 0.62}}], "other_atoms_within_4_Å": {"columns": "the atom (and its neighbours), its distance from the defect in Å, its initial-state shift in r²SCAN, and the change in that from the perfect film, in eV", "rows": ["Ga 36 (4 O and 1 H, was 5 O) 1.85 -0.03 0.16", "O 79 (In2Ga) 2.43 -0.06 0.47", "O 105 (InGaZn2, was In2GaZn) 2.45 0.57 -0.08", "In 23 (5 O, was 6 O) 2.46 -0.02 0.12", "O 80 (Ga3) 2.52 0.05 -0.10", "O 139 (InGa2, was In3Ga) 2.57 0.20 -0.08", "Zn 69 (5 O) 2.63 0.01 -0.14", "O 72 (In3Zn) 2.68 0.26 -0.24", "O 124 (In2GaZn) 2.90 0.97 0.15", "O 162 (In2GaZn) 3.05 -0.32 -0.16", "In 22 (5 O, was 6 O) 3.18 0.81 0.15", "Ga 47 (5 O, was 4 O) 3.22 0.04 -0.07", "O 106 (InGa2) 3.28 0.55 0.04", "O 75 (In2GaZn) 3.36 0.78 0.31", "O 96 (InGa2, was In2Ga2) 3.60 -0.45 0.13", "Zn 68 (5 O, was 4 O) 3.67 0.38 0.08", "O 111 (In3Ga) 3.80 0.99 0.01", "In 6 (6 O) 3.90 -0.36 -0.35", "Ga 57 (5 O) 3.91 -0.27 -0.39"]}, "initial-state_shifts_in_r²SCAN_of_the_cell's_102_O": {"mean_change_from_the_perfect_film_of_the_12_within_4_Å_eV": -0.02, "greatest_eV": {"here": 0.99, "at_the_same_sites_in_the_perfect_film": 0.98}, "number_over_+0.8_eV": {"here": 3, "at_the_same_sites_in_the_perfect_film": 3}}, "rough_addition_to_the_shifts_beside_the_defect_if_it_were_alone,_with_no_background_or_free_carriers,_as_a_point_charge_in_the_film's_calculated_static_permittivity_eV": -0.2, "mean_seconds_for_one_hole_on_16_vCPUs,_with_the_last_two_starting_from_r²SCAN's_orbitals": {"the start in PBEsol": 272, "r²SCAN": 411, "LAK": 486, "HSE06": 2877}, "run_times": ["r²SCAN ground state, with core levels and field gradients, in VASP, 2 runs (174 to 175 atoms): 680 to 685 s each on 16 vCPUs (Intel Xeon).", "single points with a core hole in r²SCAN, then LAK, then HSE06, in VASP, 2 runs (175 atoms): 3,937 to 4,157 s each on 16 vCPUs (AMD EPYC).", "LAK ground state, with core levels and field gradients, in VASP (175 atoms): 1,060 s on 16 vCPUs (Intel Xeon).", "HSE06 ground state, with core levels and field gradients, in VASP (175 atoms): 2,187 s on 16 vCPUs (Intel Xeon)."]}